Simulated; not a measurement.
{"material": "amorphous AlSmO₃ on InGaAs₂", "family": "amorphous insulators on silicon, germanium and other cubic channels", "design": {"channel": "InGaAs2", "host": "Sm", "guest": "Al", "share": 0.5, "nitrogen": 0}, "what": "one periodic stack of amorphous AlSmO₃ and InGaAs₂(001), with two interfaces", "formula": "Al30Ga24In24Sm30As40O102", "method": "A stack is periodic, with two abrupt interfaces on InGaAs₂(001), and has no native oxide, interlayer, hydrogen or fixed charge. Both of the channel's faces end in Ga and In. The insulator has just enough extra anions to take the electrons of the faces' cut bonds. The channel is an unstrained, ordered cell of eight atoms, and not a random alloy. The insulator was melted and quenched between the faces by the learned potential PET-MAD, with every mass set to 25 u, under restraints that keep the channel whole, its back bonds free of anions, the anions apart and the film unpolarised. Then r²SCAN relaxed it for up to about eight steps at one k-point, with the channel's inner planes held, and lined up the two sides by the potentials at their atoms. The insulator's edges are medians over 6 cells of the glass alone, which PET-MAD quenched and r²SCAN relaxed. They are from PBE0 with 1/ε∞ of exact exchange, in one snapshot of PET-MAD's zero-point and 300 K vibrations. The channel's edges are HSE06's at r²SCAN's lattice, with the valence edge raised as spin–orbit coupling raises r²SCAN's. The code is our DFT code, but for the channel's lattice and spin–orbit shift and the glass's ε∞, which are VASP's.", "check_against_measurements": {"summary": "This method failed its check, against internal photoemission from one group on 12 channels and photoemission from seven groups on silicon. Between channels, a change in the insulator's conduction edge over the channel's valence edge was 0.68 eV off (root mean square), where 0.5 was allowed and predicting no change gives 0.70. A change of insulator was 0.69 eV off for electrons, against 0.64, and 0.87 for holes, against 0.92. Without silica, both were about twice as far off as predicting no change. Against internal photoemission, the conduction edges of insulators other than silica lay 0.5 eV too low on silicon, on average, and 0.5 eV too high on germanium. Barriers for holes were 0.7 eV too high on average, and Al₂O₃'s and HfO₂'s on silicon 0.9 to 2.3 eV too high. Nine of the alloy channels weren't compared, SiGe among them. The channel's gap, which the barrier for electrons subtracts, is unchecked, as are the density, the permittivity and the bonds.", "properties": {}}, "known_limit": "Where our DFT code holds a lanthanide's 4f shell in the core, it uses pslibrary's PAW files with an added f projector. That projector was set by agreement with VASP, so a repeat in VASP isn't wholly independent.", "caveats": ["The potential feels no long-range field, and it sets where the ions near the interface end up, and so the interface's dipole. Melting eight pairs again in r²SCAN moved their mean barriers by up to 0.7 eV, and the standard errors leave that out.", "A stack has a gap if r²SCAN gives it over 0.3 eV at its one k-point. The others are averaged in, and the mean is unsound if they are the majority.", "The learned potential treated Sm as Y. DFT has Sm with its 4f shell in the core, so the edges leave out any 4f levels.", "By our own rule, a cell is partly crystallised if its cations' strongest Bragg peak is over half a perfect crystal's. Glassy ones have 0.15 to 0.4 of it, and some lie between.", "The hybrid's gaps of these glasses can miss those of real films by about 2 eV either way. Silica's is 9.9 eV against a measured 8.9 (Afanas'ev and Stesmans, 2000)."], "against_photoemission": "This very pair wasn't compared. In the check's Al₂O₃ on InGaAs₂, the insulator's conduction edge over the channel's valence edge is 0.27 eV below one group's measured value, and the barrier for holes is 1.33 eV above what follows from that group's gap of the insulator. This design may miss by another amount.", "this_stack": {"electron_barrier_ev": 2.73, "hole_barrier_ev": 2.977, "r2scan_gap_at_one_k_point_ev": 1.556}, "mean_of_all_stacks": {"electron_barrier_ev": 2.776, "hole_barrier_ev": 2.931, "percent_with_a_gap": 100.0}, "partly_crystallised": false, "strongest_bragg_peak_of_the_cations": 0.223, "mean_atom_of_the_channel_faces": {"bonds_to_insulator_anions": 2.125, "bonds_to_insulator_cations": 0.125, "bonds_along_the_face": 0.0, "share_with_under_four_bonds": 0.062}, "largest_force_left_ev_angstrom": 0.537, "quench_ps": 13.8, "structure_from_learned_potential": {"lattice_angstrom": [[11.782, 0.0, 0.0], [0.0, 11.782, 0.0], [0.0, 0.0, 32.283]], "sites_fractional": [["Ga", 0.9729, 0.9927, 0.4581], ["In", 0.2695, 0.2716, 0.446], ["Ga", 0.0404, 0.5228, 0.4612], ["In", 0.244, 0.7481, 0.4653], ["Ga", 0.5117, 0.0351, 0.4448], ["In", 0.7199, 0.2349, 0.4582], ["Ga", 0.4886, 0.4828, 0.4569], ["In", 0.7683, 0.7708, 0.4577], ["As", 0.1141, 0.3845, 0.4095], ["As", 0.3823, 0.1333, 0.4004], ["As", 0.1096, 0.8728, 0.4155], ["As", 0.3877, 0.635, 0.4162], ["As", 0.6126, 0.3757, 0.4088], ["As", 0.8816, 0.1356, 0.4138], ["As", 0.6193, 0.8765, 0.4103], ["As", 0.8946, 0.6268, 0.4167], ["Ga", 0.9994, 0.2521, 0.3655], ["In", 0.2417, 0.9929, 0.3649], ["Ga", 0.0017, 0.7504, 0.3661], ["In", 0.2572, 0.5095, 0.3662], ["Ga", 0.5054, 0.2578, 0.3611], ["In", 0.7551, 0.004, 0.3656], ["Ga", 0.5022, 0.7511, 0.3662], ["In", 0.7536, 0.5032, 0.3672], ["As", 0.1151, 0.125, 0.3193], ["As", 0.385, 0.375, 0.3193], ["As", 0.1151, 0.625, 0.3193], ["As", 0.385, 0.875, 0.3193], ["As", 0.6151, 0.125, 0.3193], ["As", 0.885, 0.375, 0.3193], ["As", 0.6151, 0.625, 0.3193], ["As", 0.885, 0.875, 0.3193], ["Ga", 0.0, 0.0, 0.2737], ["In", 0.25, 0.25, 0.2737], ["Ga", 0.0, 0.5, 0.2737], ["In", 0.25, 0.75, 0.2737], ["Ga", 0.5, 0.0, 0.2737], ["In", 0.75, 0.25, 0.2737], ["Ga", 0.5, 0.5, 0.2737], ["In", 0.75, 0.75, 0.2737], ["As", 0.1151, 0.375, 0.2281], ["As", 0.385, 0.125, 0.2281], ["As", 0.1151, 0.875, 0.2281], ["As", 0.385, 0.625, 0.2281], ["As", 0.6151, 0.375, 0.2281], ["As", 0.885, 0.125, 0.2281], ["As", 0.6151, 0.875, 0.2281], ["As", 0.885, 0.625, 0.2281], ["Ga", 0.0, 0.25, 0.1825], ["In", 0.25, 0.0, 0.1825], ["Ga", 0.0, 0.75, 0.1825], ["In", 0.25, 0.5, 0.1825], ["Ga", 0.5, 0.25, 0.1825], ["In", 0.75, 0.0, 0.1825], ["Ga", 0.5, 0.75, 0.1825], ["In", 0.75, 0.5, 0.1825], ["As", 0.1151, 0.125, 0.1369], ["As", 0.385, 0.375, 0.1369], ["As", 0.1151, 0.625, 0.1369], ["As", 0.385, 0.875, 0.1369], ["As", 0.6151, 0.125, 0.1369], ["As", 0.885, 0.375, 0.1369], ["As", 0.6151, 0.625, 0.1369], ["As", 0.885, 0.875, 0.1369], ["Ga", 0.0028, 0.9966, 0.0925], ["In", 0.2585, 0.2472, 0.0894], ["Ga", 0.9978, 0.5042, 0.0917], ["In", 0.2379, 0.7625, 0.0913], ["Ga", 0.5013, 0.0049, 0.0888], ["In", 0.7424, 0.2568, 0.089], ["Ga", 0.5065, 0.492, 0.094], ["In", 0.7501, 0.755, 0.0908], ["As", 0.129, 0.3943, 0.0455], ["As", 0.3981, 0.1333, 0.0384], ["As", 0.1063, 0.8808, 0.0427], ["As", 0.3854, 0.6241, 0.056], ["As", 0.6034, 0.3748, 0.0418], ["As", 0.8833, 0.1172, 0.0454], ["As", 0.6349, 0.8943, 0.0428], ["As", 0.8915, 0.6329, 0.0451], ["Ga", 0.0327, 0.2335, 0.0173], ["In", 0.2241, 0.0376, 0.0017], ["Ga", 0.0034, 0.7292, 0.9875], ["In", 0.3049, 0.4872, 0.0005], ["Ga", 0.5007, 0.249, 0.9762], ["In", 0.8201, 0.9607, 0.9891], ["Ga", 0.5053, 0.7523, 0.0167], ["In", 0.7169, 0.5402, 0.0089], ["O", 0.0539, 0.0226, 0.5054], ["Sm", 0.3489, 0.032, 0.7013], ["O", 0.8775, 0.5664, 0.8793], ["Al", 0.8969, 0.4907, 0.9271], ["O", 0.9277, 0.4012, 0.8179], ["Sm", 0.7518, 0.9731, 0.8124], ["O", 0.7042, 0.524, 0.8168], ["O", 0.0108, 0.8476, 0.6321], ["O", 0.024, 0.2657, 0.7647], ["O", 0.9289, 0.342, 0.9187], ["O", 0.6615, 0.0892, 0.86], ["O", 0.6032, 0.2132, 0.6881], ["O", 0.5576, 0.8173, 0.6128], ["O", 0.8455, 0.4856, 0.647], ["Sm", 0.7178, 0.0503, 0.6953], ["O", 0.7243, 0.7272, 0.5199], ["Al", 0.99, 0.0418, 0.8406], ["Al", 0.54, 0.107, 0.5622], ["O", 0.0268, 0.0925, 0.8912], ["O", 0.7542, 0.0508, 0.9395], ["Sm", 0.0519, 0.6134, 0.6634], ["Al", 0.8345, 0.6649, 0.5535], ["O", 0.662, 0.2024, 0.5717], ["O", 0.5732, 0.3553, 0.6242], ["Sm", 0.7192, 0.3762, 0.6766], ["O", 0.8178, 0.7184, 0.6065], ["Sm", 0.555, 0.4108, 0.8306], ["Sm", 0.3588, 0.7883, 0.5855], ["Sm", 0.9861, 0.345, 0.6229], ["O", 0.9753, 0.6869, 0.5406], ["Sm", 0.5049, 0.126, 0.8106], ["O", 0.6876, 0.6744, 0.7489], ["O", 0.5633, 0.5312, 0.5034], ["O", 0.8265, 0.111, 0.748], ["O", 0.7741, 0.7629, 0.8176], ["O", 0.404, 0.2732, 0.8573], ["Sm", 0.5025, 0.6789, 0.9272], ["Sm", 0.1471, 0.8543, 0.773], ["Sm", 0.3294, 0.734, 0.6887], ["O", 0.111, 0.6638, 0.8816], ["Al", 0.2945, 0.3748, 0.8188], ["O", 0.6305, 0.2829, 0.9444], ["O", 0.594, 0.129, 0.4777], ["Sm", 0.8052, 0.1866, 0.8956], ["Al", 0.1536, 0.0098, 0.9029], ["O", 0.5402, 0.9601, 0.6919], ["Al", 0.5104, 0.9391, 0.6376], ["O", 0.3896, 0.3756, 0.4791], ["O", 0.1158, 0.1729, 0.9756], ["O", 0.2383, 0.8355, 0.5225], ["O", 0.412, 0.8052, 0.974], ["O", 0.4225, 0.9879, 0.5594], ["O", 0.8409, 0.9217, 0.4811], ["O", 0.4464, 0.2339, 0.5584], ["O", 0.0018, 0.4462, 0.5092], ["O", 0.5243, 0.6937, 0.8122], ["O", 0.5437, 0.4905, 0.8993], ["Al", 0.8648, 0.8634, 0.6178], ["O", 0.321, 0.3824, 0.6936], ["O", 0.0756, 0.0229, 0.795], ["O", 0.5526, 0.0744, 0.6183], ["Sm", 0.1018, 0.2717, 0.912], ["O", 0.9905, 0.5819, 0.9534], ["Sm", 0.1478, 0.5376, 0.5534], ["O", 0.634, 0.9757, 0.5372], ["O", 0.3842, 0.352, 0.9679], ["Sm", 0.2588, 0.0261, 0.5218], ["O", 0.729, 0.3639, 0.8718], ["Sm", 0.4435, 0.8506, 0.8446], ["Al", 0.1274, 0.5921, 0.9297], ["Sm", 0.8098, 0.2664, 0.7829], ["O", 0.4196, 0.9543, 0.4803], ["O", 0.8919, 0.6818, 0.6878], ["Al", 0.6708, 0.6647, 0.8037], ["Al", 0.8673, 0.4123, 0.5277], ["O", 0.8464, 0.1071, 0.5364], ["O", 0.5929, 0.5929, 0.5804], ["O", 0.5956, 0.4516, 0.7199], ["Al", 0.2195, 0.4535, 0.7242], ["O", 0.7916, 0.5251, 0.5498], ["Al", 0.2075, 0.7654, 0.8653], ["Sm", 0.9397, 0.7463, 0.855], ["O", 0.171, 0.4473, 0.9268], ["O", 0.1597, 0.601, 0.4852], ["O", 0.8762, 0.1452, 0.8322], ["Sm", 0.1415, 0.123, 0.6331], ["Al", 0.5557, 0.6713, 0.6239], ["Al", 0.5904, 0.6567, 0.5311], ["O", 0.3452, 0.5863, 0.9454], ["Sm", 0.3365, 0.3287, 0.6247], ["O", 0.1912, 0.4168, 0.7779], ["O", 0.0176, 0.226, 0.6823], ["O", 0.2146, 0.9397, 0.9467], ["O", 0.7889, 0.9435, 0.6513], ["Al", 0.6173, 0.2094, 0.6294], ["O", 0.7309, 0.9067, 0.7462], ["Al", 0.0691, 0.8806, 0.6805], ["Sm", 0.4711, 0.3075, 0.7261], ["O", 0.4759, 0.6735, 0.7265], ["Al", 0.9887, 0.0563, 0.5553], ["O", 0.3408, 0.503, 0.8444], ["O", 0.5979, 0.6569, 0.9837], ["Al", 0.7831, 0.9733, 0.5289], ["Sm", 0.3534, 0.438, 0.9076], ["Sm", 0.5541, 0.8437, 0.7445], ["Sm", 0.5875, 0.0083, 0.9142], ["Al", 0.8167, 0.1905, 0.5834], ["Sm", 0.0792, 0.8197, 0.5629], ["Al", 0.8197, 0.4685, 0.8457], ["O", 0.7714, 0.2113, 0.6387], ["O", 0.0571, 0.5105, 0.6098], ["O", 0.2993, 0.4211, 0.5609], ["O", 0.5554, 0.9465, 0.8004], ["O", 0.1598, 0.71, 0.965], ["Al", 0.2774, 0.801, 0.9505], ["Sm", 0.8623, 0.7708, 0.7471], ["Al", 0.3505, 0.3137, 0.5282], ["O", 0.425, 0.0316, 0.8639], ["Sm", 0.3635, 0.6092, 0.7854], ["O", 0.3268, 0.776, 0.898], ["Sm", 0.6346, 0.4081, 0.5584], ["O", 0.6521, 0.6278, 0.6645], ["Sm", 0.0093, 0.0901, 0.7355], ["O", 0.8995, 0.9254, 0.848], ["O", 0.1386, 0.8987, 0.8659], ["O", 0.1617, 0.2934, 0.6129], ["Al", 0.9909, 0.3371, 0.7173], ["O", 0.1639, 0.3213, 0.8455], ["O", 0.3372, 0.87, 0.7398], ["O", 0.8467, 0.3611, 0.7257], ["O", 0.967, 0.1466, 0.5988], ["O", 0.1451, 0.759, 0.6928], ["O", 0.8919, 0.919, 0.5665], ["O", 0.7505, 0.3525, 0.5024], ["O", 0.7577, 0.4912, 0.9476], ["O", 0.4102, 0.6569, 0.634], ["O", 0.135, 0.01, 0.5762], ["O", 0.563, 0.8322, 0.8944], ["O", 0.0778, 0.4529, 0.7023], ["Al", 0.5042, 0.9087, 0.5225], ["O", 0.2355, 0.1363, 0.9011], ["O", 0.6196, 0.2686, 0.7936], ["O", 0.8661, 0.3285, 0.5722], ["Al", 0.0681, 0.3567, 0.805], ["O", 0.2603, 0.5946, 0.7301], ["O", 0.4153, 0.4022, 0.7833], ["Al", 0.5988, 0.5964, 0.7155], ["O", 0.4602, 0.1348, 0.9369], ["O", 0.4855, 0.763, 0.5303], ["Al", 0.6585, 0.41, 0.9198], ["O", 0.1488, 0.008, 0.6902], ["O", 0.2752, 0.7579, 0.8164], ["O", 0.3202, 0.1597, 0.6528], ["O", 0.1959, 0.6979, 0.5899], ["Al", 0.7994, 0.6261, 0.6501], ["O", 0.9864, 0.9005, 0.7257], ["O", 0.2576, 0.2087, 0.5064], ["O", 0.3621, 0.898, 0.645], ["O", 0.4109, 0.1437, 0.7529], ["O", 0.0096, 0.7461, 0.7932], ["Al", 0.3772, 0.1505, 0.8919], ["O", 0.9114, 0.8326, 0.9623]]}, "structure_after_r2scan": {"lattice_angstrom": [[11.782, 0.0, 0.0], [0.0, 11.782, 0.0], [0.0, 0.0, 32.283]], "sites_fractional": [["Ga", 0.9723, 0.9806, 0.4572], ["In", 0.2579, 0.2635, 0.4431], ["Ga", 0.0367, 0.5192, 0.4606], ["In", 0.2439, 0.7331, 0.464], ["Ga", 0.5131, 0.0233, 0.4436], ["In", 0.723, 0.2209, 0.4514], ["Ga", 0.4867, 0.4631, 0.4539], ["In", 0.7669, 0.7615, 0.4554], ["As", 0.1093, 0.3835, 0.4073], ["As", 0.3797, 0.125, 0.401], ["As", 0.1091, 0.8623, 0.4155], ["As", 0.3898, 0.6253, 0.4157], ["As", 0.6118, 0.3655, 0.4056], ["As", 0.8903, 0.1269, 0.4116], ["As", 0.6175, 0.8674, 0.4086], ["As", 0.8936, 0.6206, 0.4151], ["Ga", 0.9992, 0.25, 0.3639], ["In", 0.2381, 0.9876, 0.365], ["Ga", 0.9992, 0.7471, 0.3654], ["In", 0.2558, 0.507, 0.3656], ["Ga", 0.4987, 0.2507, 0.3604], ["In", 0.7532, 0.0004, 0.3655], ["Ga", 0.4988, 0.7468, 0.365], ["In", 0.7511, 0.4998, 0.3666], ["As", 0.1151, 0.125, 0.3193], ["As", 0.385, 0.375, 0.3193], ["As", 0.1151, 0.625, 0.3193], ["As", 0.385, 0.875, 0.3193], ["As", 0.6151, 0.125, 0.3193], ["As", 0.885, 0.375, 0.3193], ["As", 0.6151, 0.625, 0.3193], ["As", 0.885, 0.875, 0.3193], ["Ga", 0.0, 0.0, 0.2737], ["In", 0.25, 0.25, 0.2737], ["Ga", 0.0, 0.5, 0.2737], ["In", 0.25, 0.75, 0.2737], ["Ga", 0.5, 0.0, 0.2737], ["In", 0.75, 0.25, 0.2737], ["Ga", 0.5, 0.5, 0.2737], ["In", 0.75, 0.75, 0.2737], ["As", 0.1151, 0.375, 0.2281], ["As", 0.385, 0.125, 0.2281], ["As", 0.1151, 0.875, 0.2281], ["As", 0.385, 0.625, 0.2281], ["As", 0.6151, 0.375, 0.2281], ["As", 0.885, 0.125, 0.2281], ["As", 0.6151, 0.875, 0.2281], ["As", 0.885, 0.625, 0.2281], ["Ga", 0.0, 0.25, 0.1825], ["In", 0.25, 0.0, 0.1825], ["Ga", 0.0, 0.75, 0.1825], ["In", 0.25, 0.5, 0.1825], ["Ga", 0.5, 0.25, 0.1825], ["In", 0.75, 0.0, 0.1825], ["Ga", 0.5, 0.75, 0.1825], ["In", 0.75, 0.5, 0.1825], ["As", 0.1151, 0.125, 0.1369], ["As", 0.385, 0.375, 0.1369], ["As", 0.1151, 0.625, 0.1369], ["As", 0.385, 0.875, 0.1369], ["As", 0.6151, 0.125, 0.1369], ["As", 0.885, 0.375, 0.1369], ["As", 0.6151, 0.625, 0.1369], ["As", 0.885, 0.875, 0.1369], ["Ga", 0.0039, 0.994, 0.0935], ["In", 0.2557, 0.2496, 0.0899], ["Ga", 0.9993, 0.5014, 0.0924], ["In", 0.2437, 0.7561, 0.0918], ["Ga", 0.5034, 0.0022, 0.0899], ["In", 0.7407, 0.2571, 0.0901], ["Ga", 0.5031, 0.4935, 0.0932], ["In", 0.7511, 0.7538, 0.0907], ["As", 0.1236, 0.3913, 0.0446], ["As", 0.3923, 0.1271, 0.0417], ["As", 0.1051, 0.8706, 0.0447], ["As", 0.3803, 0.6173, 0.053], ["As", 0.5962, 0.3668, 0.0427], ["As", 0.8796, 0.1125, 0.0485], ["As", 0.6353, 0.8948, 0.0433], ["As", 0.8923, 0.6266, 0.0463], ["Ga", 0.0281, 0.2249, 0.0201], ["In", 0.2225, 0.0264, 0.0055], ["Ga", 0.007, 0.7244, 0.9905], ["In", 0.2852, 0.4899, 0.9949], ["Ga", 0.4753, 0.2414, 0.9807], ["In", 0.8294, 0.9561, 0.9924], ["Ga", 0.5085, 0.7478, 0.0182], ["In", 0.7208, 0.5255, 0.012], ["O", 0.0477, 0.0033, 0.5062], ["Sm", 0.3462, 0.0161, 0.693], ["O", 0.8758, 0.5562, 0.8823], ["Al", 0.9032, 0.4839, 0.9301], ["O", 0.9393, 0.3953, 0.8201], ["Sm", 0.7589, 0.9693, 0.8097], ["O", 0.7222, 0.5127, 0.8139], ["O", 0.9994, 0.8265, 0.6273], ["O", 0.0384, 0.2721, 0.7623], ["O", 0.9496, 0.3409, 0.9223], ["O", 0.6843, 0.0804, 0.8619], ["O", 0.5837, 0.1951, 0.6846], ["O", 0.5422, 0.7809, 0.6115], ["O", 0.7967, 0.4606, 0.6365], ["Sm", 0.7117, 0.0353, 0.6908], ["O", 0.7099, 0.7176, 0.5158], ["Al", 0.0144, 0.0134, 0.8407], ["Al", 0.5339, 0.0761, 0.5594], ["O", 0.0297, 0.0873, 0.8923], ["O", 0.7742, 0.0551, 0.9437], ["Sm", 0.0454, 0.626, 0.6497], ["Al", 0.8241, 0.6549, 0.5462], ["O", 0.6427, 0.1846, 0.5693], ["O", 0.5396, 0.3359, 0.6215], ["Sm", 0.7004, 0.3556, 0.681], ["O", 0.8074, 0.7008, 0.6], ["Sm", 0.5625, 0.404, 0.8244], ["Sm", 0.3466, 0.7601, 0.5795], ["Sm", 0.9518, 0.346, 0.6209], ["O", 0.9518, 0.6928, 0.5249], ["Sm", 0.4926, 0.1274, 0.8086], ["O", 0.6778, 0.6569, 0.7463], ["O", 0.56, 0.5103, 0.5003], ["O", 0.8279, 0.1037, 0.7439], ["O", 0.7687, 0.7567, 0.8134], ["O", 0.4031, 0.2577, 0.8644], ["Sm", 0.5395, 0.6707, 0.9289], ["Sm", 0.1491, 0.8194, 0.7614], ["Sm", 0.325, 0.711, 0.6845], ["O", 0.1121, 0.6688, 0.8805], ["Al", 0.3025, 0.349, 0.8244], ["O", 0.5794, 0.3083, 0.9437], ["O", 0.6086, 0.109, 0.4736], ["Sm", 0.8449, 0.1657, 0.893], ["Al", 0.151, 0.007, 0.909], ["O", 0.5349, 0.9339, 0.685], ["Al", 0.5027, 0.9119, 0.6311], ["O", 0.391, 0.3517, 0.4752], ["O", 0.1114, 0.1567, 0.9798], ["O", 0.238, 0.8226, 0.5209], ["O", 0.4255, 0.8047, 0.9737], ["O", 0.4245, 0.9458, 0.5612], ["O", 0.8351, 0.9145, 0.4777], ["O", 0.4194, 0.1679, 0.544], ["O", 0.9995, 0.427, 0.5056], ["O", 0.5282, 0.6735, 0.813], ["O", 0.5726, 0.4955, 0.8932], ["Al", 0.8538, 0.8443, 0.6124], ["O", 0.3064, 0.4307, 0.6974], ["O", 0.0859, 0.9938, 0.7915], ["O", 0.5367, 0.0547, 0.6161], ["Sm", 0.1296, 0.2793, 0.9206], ["O", 0.9947, 0.5831, 0.9537], ["Sm", 0.1435, 0.4941, 0.5526], ["O", 0.6287, 0.957, 0.5355], ["O", 0.3423, 0.3253, 0.9699], ["Sm", 0.2666, 0.027, 0.5231], ["O", 0.7435, 0.3493, 0.8731], ["Sm", 0.4541, 0.8439, 0.8467], ["Al", 0.1276, 0.5985, 0.9282], ["Sm", 0.8205, 0.2581, 0.7839], ["O", 0.4214, 0.946, 0.4804], ["O", 0.8745, 0.6586, 0.679], ["Al", 0.6734, 0.6506, 0.8015], ["Al", 0.8615, 0.399, 0.5213], ["O", 0.8386, 0.0977, 0.5344], ["O", 0.5913, 0.574, 0.5767], ["O", 0.5735, 0.4332, 0.7262], ["Al", 0.1962, 0.4803, 0.7288], ["O", 0.7881, 0.5157, 0.5404], ["Al", 0.2059, 0.7762, 0.8664], ["Sm", 0.934, 0.7318, 0.8518], ["O", 0.1943, 0.4653, 0.9296], ["O", 0.1581, 0.5887, 0.4865], ["O", 0.9055, 0.1242, 0.8254], ["Sm", 0.1433, 0.1522, 0.6296], ["Al", 0.5413, 0.6362, 0.6212], ["Al", 0.5847, 0.6363, 0.5268], ["O", 0.3919, 0.5733, 0.9504], ["Sm", 0.3421, 0.3808, 0.6265], ["O", 0.1979, 0.4299, 0.7819], ["O", 0.0201, 0.2324, 0.6793], ["O", 0.2144, 0.9297, 0.9502], ["O", 0.774, 0.9228, 0.6445], ["Al", 0.5955, 0.1938, 0.6269], ["O", 0.7264, 0.8957, 0.7414], ["Al", 0.0633, 0.884, 0.6723], ["Sm", 0.4311, 0.2857, 0.7185], ["O", 0.4607, 0.6495, 0.7282], ["Al", 0.9833, 0.0504, 0.5549], ["O", 0.3674, 0.4764, 0.8427], ["O", 0.6194, 0.6595, 0.9896], ["Al", 0.7776, 0.9645, 0.5252], ["Sm", 0.3973, 0.422, 0.9119], ["Sm", 0.5452, 0.8313, 0.7433], ["Sm", 0.6044, 0.0063, 0.9179], ["Al", 0.8001, 0.1775, 0.5802], ["Sm", 0.0673, 0.8077, 0.5539], ["Al", 0.8279, 0.4572, 0.8475], ["O", 0.7532, 0.198, 0.6349], ["O", 0.0043, 0.5145, 0.5984], ["O", 0.3256, 0.4042, 0.5568], ["O", 0.556, 0.9424, 0.799], ["O", 0.1768, 0.6987, 0.9661], ["Al", 0.2898, 0.7964, 0.9519], ["Sm", 0.8559, 0.7551, 0.7399], ["Al", 0.3494, 0.289, 0.5238], ["O", 0.4367, 0.0246, 0.8673], ["Sm", 0.3509, 0.6048, 0.7903], ["O", 0.3254, 0.7747, 0.8988], ["Sm", 0.6379, 0.3915, 0.5549], ["O", 0.6335, 0.6026, 0.6637], ["Sm", 0.0158, 0.0826, 0.7358], ["O", 0.9039, 0.915, 0.8501], ["O", 0.1344, 0.9075, 0.8681], ["O", 0.1526, 0.3363, 0.6075], ["Al", 0.9951, 0.3401, 0.7157], ["O", 0.1683, 0.3092, 0.8462], ["O", 0.3391, 0.8546, 0.7339], ["O", 0.8494, 0.3557, 0.723], ["O", 0.957, 0.1503, 0.5957], ["O", 0.1433, 0.7664, 0.6866], ["O", 0.884, 0.9111, 0.5637], ["O", 0.7489, 0.3408, 0.4944], ["O", 0.7646, 0.4723, 0.9509], ["O", 0.3976, 0.6025, 0.629], ["O", 0.1287, 0.0137, 0.5768], ["O", 0.5844, 0.8292, 0.8942], ["O", 0.0658, 0.4664, 0.7017], ["Al", 0.5022, 0.8824, 0.5198], ["O", 0.2405, 0.1244, 0.906], ["O", 0.6343, 0.2497, 0.7955], ["O", 0.836, 0.3184, 0.5667], ["Al", 0.0781, 0.3556, 0.8058], ["O", 0.2239, 0.6242, 0.7393], ["O", 0.4081, 0.3196, 0.7873], ["Al", 0.584, 0.5768, 0.716], ["O", 0.4615, 0.1193, 0.9429], ["O", 0.4765, 0.7371, 0.5238], ["Al", 0.6678, 0.4009, 0.9184], ["O", 0.1427, 0.0103, 0.681], ["O", 0.2726, 0.7609, 0.8177], ["O", 0.3197, 0.1997, 0.6606], ["O", 0.1751, 0.6707, 0.59], ["Al", 0.7787, 0.6052, 0.6427], ["O", 0.9794, 0.8948, 0.7174], ["O", 0.2296, 0.2123, 0.5042], ["O", 0.3537, 0.8732, 0.6396], ["O", 0.4073, 0.1116, 0.7473], ["O", 0.9996, 0.7266, 0.7875], ["Al", 0.3823, 0.1348, 0.8973], ["O", 0.9194, 0.8296, 0.9644]]}, "definitions": "The barrier for holes is the channel's valence edge less the insulator's, and that for electrons is the insulator's conduction edge less the channel's. By our own rule, the glass's valence edge passes over one filled level for every 20 anions, which in oxides usually puts it 0.2 to 0.7 eV under the highest, and with nitrogen can put it further. Its conduction edge passes over up to as many empty levels that are spread over fewer than ten atoms.", "run_times": ["r²SCAN and HSE06 on the channel's crystal in our DFT code (8 atoms): 279 s on 16 vCPUs (AMD EPYC).", "melt, quench and vibrations of the glass with PET-MAD, 6 runs (105 atoms): 2,243 to 2,611 s each on 4 vCPUs (AMD EPYC).", "r²SCAN relaxation of the glass in our DFT code, 6 runs (105 atoms): 200 to 678 s each on 16 vCPUs (AMD EPYC, Intel Xeon).", "levels of the glass in our DFT code, once with HSE06 and twice with dielectric-dependent PBE0, 6 runs (105 atoms): 163 to 250 s each on 16 vCPUs (AMD EPYC).", "melt and quench of the insulator on the channel with PET-MAD, 10 runs (250 atoms): 831 to 1,536 s each on 16 vCPUs (AMD EPYC, Intel Xeon).", "r²SCAN relaxation of the stack in our DFT code, 10 runs (250 atoms): 314 to 713 s each on 16 vCPUs (AMD EPYC, Intel Xeon)."]}